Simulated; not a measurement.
{"step": "TiNBr3* + H* → TiNBr2* + HBr*", "face": "TiN(100)", "about": "Part of a network of reactions for the thermal atomic layer deposition of TiN on itself. The slab was cut from the crystal at rev-vdW-DF2's lattice (a = 4.230 Å), and is 6.4 Å thick, with its lowest 50% of atoms held and N and Ti outermost. In rev-vdW-DF2 it had the lowest surface energy of 6 endings with the film's own formula, of 6 low-index faces that aren't polar, each in its smallest cell. In rev-vdW-DF2's tests of this slab with Cl, CO and an adatom, a finer k-mesh than the energies' moved an energy of adsorption by up to 0.03 eV (1.4%), a wider cell (where the site was the same) by 0.010 eV (0.5%), and more held layers by 0.12 eV (6.2%), where the percentages are of those energies' mean size. Its low work function can bring the program's warning of density in the vacuum, but 7.5 Å more vacuum moved the energies of NH₃, NH₂ and Br by under 0.001 eV (0.1% of their binding). Vibrations are taken on a rigid slab, so by the reduced mass the stretch of a bond to one of its N, other than H's, can be a quarter or more too low.", "method": "Plane-wave PAW DFT in our DFT code. rev-vdW-DF2 made the structures and vibrations, from starts that learned potentials proposed, and r²SCAN+rVV10, optB88-vdW and RPBE are single points on those structures. optB88-vdW is close kin to rev-vdW-DF2, so their agreement shows little, and RPBE has no dispersion, so it binds large fragments too weakly. A star marks what is adsorbed. Each fragment is alone in its cell on a clean face, where a film that grows is crowded and rough. Energies are electronic, with no zero-point energy unless they say so. The slab is Ti48N48, with its lowest 48 atoms held, in a cell of 1.07 nm² by 22.5 Å, with a dipole correction. Its k-mesh is 2×2 shifted for structures and 3×3 for energies, which are extrapolated from a Gaussian smearing of 0.2 eV. Each energy had a search for lower electronic states. rev-vdW-DF2's also tested for a magnet, and the other methods have spin only where it found one. Wavenumbers are with the slab held still, so by the reduced mass the stretch of a bond to one of its atoms is too low, by up to about half where that atom is much the lighter. Reactants and products are each at their lowest found, and apart, from runs that aren't among those timed here. Atoms count as bonded within 1.22 times the sum of their covalent radii plus 0.1 Å, and hollows of different stacking aren't told apart.", "search": "The learned potential PET-MAD began 36 scans and 80 guesses with the bonds half made, and refined the lowest, which it also tried at 24 other places. Another learned potential climbed from 32 copies of the lowest tops. DFT tried 1 of the lowest paths, and a lower one may exist. Moves between sites and conformers are taken to be faster than the step. One calculator jumped between all these structures, which is the likely cause of any warning on its trajectory's energy.", "known_errors": ["Against 15 barriers of small molecules on Ru, Rh, Ir and NiAl, derived from measurements (three are those of functionals that match molecular beams, one of them RPBE), the mean absolute error was 0.41 eV (46% of the mean size) in rev-vdW-DF2, 0.50 (55%) in r²SCAN+rVV10, 0.35 (39%) in optB88-vdW and 0.16 (18%) in RPBE. On average rev-vdW-DF2 put the 7 from the gas 0.56 eV (77%) too low, the 5 splittings on the surface 0.29 eV (31%) too low and the 3 recombinations 0.28 eV (22%) too high. In rev-vdW-DF2, 29 differences between them of over 0.2 eV (0.87 on average) were 58% off, and 86% had the right sign. So rev-vdW-DF2 missed our pass mark (0.2 eV and 25%, with differences under 50% off and 85% right in sign). RPBE met it. Trends between faces are barely tested. No measured case had a halogen, a precursor or a large ligand, or was on Mo or a silicide.", "In all 26 whole reactions that were checked against tabulated enthalpies (of metal halides, carbonyls and RuO₄), all four methods put the way from the gaseous precursor to the film too far uphill, by a mean 1.6 to 1.9 eV a molecule (47% to 57% of the mean size). Their spread doesn't show this error, and how it's shared among the steps is unknown.", "A random 162 steps were searched again on PET-MAD alone, about three times as hard and from another seed. In rev-vdW-DF2 its top was over 0.1 eV lower (about 14% of a typical barrier) in 24, and that much higher in 11. Only 10 of the lower ones were converged saddles that lead to the products, and those were at most 0.5 eV lower.", "As a test of the program alone, VASP made r²SCAN+rVV10 single points on the same structures for 1099 steps of smaller fragments without spin. Its barriers differed from our DFT code's by a mean 0.004 eV (0.6% of their mean size), and by at most 0.03."], "outcome": "On the lowest proposed path DFT couldn't converge this step's saddle, so the barrier is only an estimate, which may be too high or too low. The top is no stationary point: DFT relaxed it with its reacting coordinates held where PET-MAD's path was highest, and with springs on any other bond within the adsorbate that was about to part. ", "in_rev-vdW-DF2": {"apart": {"TiNBr3*": "Ti to 1 N and 4 Ti; Br to 1 Ti (×3); N to 1 Ti", "H*": "H to 1 Ti", "TiNBr2*": "Ti to 1 N and 4 Ti; Br to 1 Ti (×2); N to 1 Ti"}, "at_the_top": {"bonds_to_the_slab_Å": {"Ti1–N(s)": [2.0], "Ti1–Ti(s)": [2.75, 3.1, 3.11, 3.38], "Br2–Ti(s)": [2.78], "Br3–Ti(s)": [2.87], "Br4–Ti(s)": [2.81], "N5–Ti(s)": [1.89]}, "own_bonds_Å": {"Ti1–Br2": 2.5, "Ti1–Br4": 2.5, "Ti1–N5": 1.71, "Br3–H6": 1.53}, "bader_charge_e": -0.82, "bader_charges_e": {"Ti1": 1.66, "Br2": -0.63, "Br3": -0.31, "Br4": -0.64, "N5": -1.13, "H6": 0.22}, "work_function_eV": {"clean": 3.17, "with_it": 4.33}, "d_band_centre_of_the_bonded_atoms_when_clean_eV": 0.79, "largest_move_of_a_slab_atom_Å": 0.3, "wavenumbers_cm-1": "92i 41 46 59 71 80 92 101 153 197 248 315 335 421 546 574 848 1540"}}, "notes": ["HBr* has no energy, as it relaxed to Br* + H*."], "doubts": ["Some of these results are doubtful; see the notes after them."], "notes_on_the_results": {"doubts": ["No minimum was found for HBr on this face, so the barrier leaves out the products. With HBr as a gas they lie 1.76 eV above the reactants in rev-vdW-DF2, and 0.43 eV above this top, so freeing it takes at least that much more."]}, "run_times": ["a search for a fragment's poses with the learned potential PET-MAD (101 atoms): 622 s on 16 vCPUs (Intel Xeon).", "a search for a step's saddles with the learned potential PET-MAD (102 atoms): 4,571 s on 16 vCPUs (Intel Xeon).", "rev-vdW-DF2 search for a saddle and its ends in our DFT code, with the learned potential PET-MAD choosing the steps (102 atoms): 2,211 s on 16 vCPUs (AMD EPYC).", "rev-vdW-DF2 relaxation of a slab in our DFT code (96 atoms): 72 s on 16 vCPUs (Intel Xeon).", "rev-vdW-DF2 single point on a slab in our DFT code, with a search for lower electronic states, 3 runs (96 to 102 atoms): 50 to 317 s each on 16 vCPUs (AMD EPYC, Intel Xeon).", "r²SCAN+rVV10 single point on a slab in our DFT code, with a search for lower electronic states, 2 runs (96 to 102 atoms): 131 to 172 s each on 16 vCPUs (AMD EPYC).", "optB88-vdW single point on a slab in our DFT code, with a search for lower electronic states, 2 runs (96 to 102 atoms): 53 to 105 s each on 16 vCPUs (AMD EPYC, Intel Xeon).", "RPBE single point on a slab in our DFT code, with a search for lower electronic states, 2 runs (96 to 102 atoms): 47 to 85 s each on 16 vCPUs (Intel Xeon).", "searches for saddles and their ends with a learned potential, and not DFT (102 atoms): 32 s on one shared H100.", "rev-vdW-DF2 force constants of an adsorbate by finite differences in our DFT code (102 atoms): 1,154 s on 16 vCPUs (Intel Xeon)."]}